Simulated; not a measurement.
{"formula": "CoW3(PO4)6", "space_group": "R3", "property": "magnetic ground state among collinear orders", "method": {"name": "r²SCAN+U (U = 2.3 eV on Co and 3 eV on W)", "program": "dft", "known_error": "On oxides and halides with a U in our tests, it told rightly whether a magnet has a net moment or is an antiferromagnet in 158 of 184, missed measured ordered moments by 0.3 μB on average, and gave an order to 10 of 11 that really have none. Its competing phases and elements may have used one too. Put on one zero, their energies agreed within 0.13 meV per atom in nine of ten, but about one magnetic run in fifty ended in another state."}, "notes": ["The moments are spins alone, and a site's is that within a sphere whose radius is about 0.4 of its atom's shortest bond. That holds only a third to three quarters of a 4d or 5d ion's spin.", "A label such as W1 counts that element's sites, in the structure's order.", "The values with spin–orbit coupling rest on a further run, with no atom moved and the spins started along c. All the others leave it out.", "The gap in r²SCAN+U may be too narrow, but a U on Mo or W can also open a gap in a crystal that is really a metal.", "The magnetic orders were compared without spin–orbit coupling, which is strong on W, and can change which is lowest."], "caution": "Some of these results are doubtful; see the notes after them.", "structure": {"cell": {"a": 8.602, "c": 21.789}, "sites": [["Co", "3a", 0, 0, -0.0013], ["W", "3a", 0, 0, 0.2176], ["W", "3a", 0, 0, 0.5011], ["W", "3a", 0, 0, 0.7162], ["P", "9b", 0.0051, 0.2841, 0.1071], ["P", "9b", -0.0012, 0.7149, 0.6104], ["O", "9b", -0.0176, 0.8142, 0.5526], ["O", "9b", 0.0504, 0.2098, 0.766], ["O", "9b", 0.0095, 0.8224, 0.2699], ["O", "9b", 0.069, 0.2233, 0.0545], ["O", "9b", 0.1483, 0.4696, 0.8348], ["O", "9b", 0.1464, 0.488, 0.12], ["O", "9b", 0.1769, 0.7199, 0.3331], ["O", "9b", 0.1805, 0.739, 0.6134]], "relaxed_in": "r²SCAN+U (U = 2.3 eV on Co and 3 eV on W)", "starting_structure": "a calculated one from the Materials Project"}, "values": {"magnetic_order": "ferrimagnetic", "kind_of_order_is_decided_in_this_method": false, "net_moment_μB_per_formula_unit": 1.0, "magnetisation_T": 0.025, "site_moments_μB": {"Co": 2.65, "W1": -0.46, "W3": -0.46}, "with_spin_orbit": {"sizes_of_spin_moments_μB": {"Co": 2.65, "W": {"from": 0.01, "to": 0.43}}, "net_spin_moment_μB_per_formula_unit": 1.15}, "without_it_on_the_same_k_points": {"sizes_of_spin_moments_μB": {"Co": 2.65, "W": {"from": 0.01, "to": 0.46}}, "net_spin_moment_μB_per_formula_unit": 1.0}, "list_of_orders": [{"order": "the ground state's order (spins opposed in all of the Co–W1 pairs at 4.77 Å and all of the Co–W3 pairs at 5.09 Å)", "energy_meV_per_magnetic_atom": -2.1}, {"order": "spins opposed in none of the Co–W1 pairs at 4.77 Å and all of the Co–W3 pairs at 5.09 Å", "energy_meV_per_magnetic_atom": -1.8}, {"order": "spins opposed in all of the Co–W1 pairs at 4.77 Å and 2/3 of the Co–W3 pairs at 5.09 Å", "energy_meV_per_magnetic_atom": -1.5}, {"order": "parallel spins", "energy_meV_per_magnetic_atom": 0}]}, "ground_state": {"method": "r²SCAN+U", "program": "dft", "energy_above_hull_meV_per_atom": 17}, "notes_on_the_results": {"notes": ["By their coarse meshes of k-points, the list's energies can be several meV off.", "The magnetic order is undecided, since the lowest states are too close to rank with confidence. One of them has opposed spins and no net moment, and the values are for another. Spins are opposed in all of the Co–W1 pairs at 4.77 Å and in all of the Co–W3 pairs at 5.09 Å.", "This is the lowest state found from nine collinear starts. The list's distances and energies, per magnetic atom, are from rougher runs with fewer k-points, on the structure relaxed from parallel spins. With the full k-points, and relaxed only where that promised a gain, this state lies 2.1 meV per magnetic atom below parallel spins. Relaxing this order promised next to no gain, so its structure is the one to which the parallel start relaxed. The gap depends on the order: in r²SCAN+U and on the same k-points, another state, with opposed spins and no net moment, has a gap that is 0.13 eV wider. The list leaves out further states, from −1.1 up. The atoms that count as magnetic here are all of the Co and 2/3 of the W.", "The electrons with a U may settle in several states, and this is the lowest that a search found in this cell."]}}